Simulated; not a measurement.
{"series": "SiH3CH2CHCH2* → SiH2CH2CHCH2* + H*, on the clean faces of conductors", "what_changes": "the face", "about": "These values are gathered from the members' own records, and the series may have further members that aren't given here. A pair of members is compared in the methods that have both. The methods disagree on it if two put it in opposite orders, each by more than any stated margin, and it's otherwise too close to tell if one is within that margin. Signs are counted likewise. A percentage is null where the mean size is within the margin. Agreement between methods doesn't show that they're right.", "quantities": [{"quantity": "the reaction's energy, in eV", "methods_and_checks": ["Plane-wave PAW DFT. rev-vdW-DF2 made the structures and vibrations, from starts that learned potentials proposed, and r²SCAN+rVV10, optB88-vdW and RPBE are single points on those structures. optB88-vdW is close kin to rev-vdW-DF2, so their agreement shows little, and RPBE has no dispersion, so it binds large fragments too weakly. A star marks what is adsorbed. Each fragment is alone in its cell on a clean face, where a film that grows is crowded and rough. Energies are electronic, with no zero-point energy unless they say so. Against 9 binding energies of H, O and small molecules on Ru, Rh and Ir, derived from measurements, the mean absolute error was 0.33 eV (29% of the mean size) in rev-vdW-DF2, 0.49 (43%) in r²SCAN+rVV10, 0.33 (29%) in optB88-vdW and 0.29 (25%) in RPBE. In rev-vdW-DF2, all of them were too strong. RPBE's error is mostly that of NH₃ and two alkanes, which it binds too weakly or not at all. In rev-vdW-DF2, 7 differences between them of over 0.2 eV (0.61 on average) were 25% off, and 100% had the right sign. So rev-vdW-DF2 missed our pass mark (0.2 eV and 25%, with differences under 50% off and 85% right in sign). Trends between faces are barely tested. No measured case had a halogen, a precursor or a large ligand, or was on Mo or a compound."], "members": [{"member": "CoSi(100)", "rev-vdW-DF2": -0.49, "r²SCAN+rVV10": -0.59, "optB88-vdW": -0.35, "RPBE": -0.36}, {"member": "CoSi₂(110)", "note": "SiH3CH2CHCH2* is taken as it lands from the gas, with no full bond from its Si to the slab. A form with one may be much lower, and may be the one in which it lands on another face.", "rev-vdW-DF2": -0.93, "r²SCAN+rVV10": -1.22, "optB88-vdW": -0.75, "RPBE": -0.47}, {"member": "CoSi₂(111)", "note": "SiH3CH2CHCH2* is taken as it lands from the gas, with no full bond from its Si to the slab. A form with one may be much lower, and may be the one in which it lands on another face.", "rev-vdW-DF2": -1.02, "r²SCAN+rVV10": -1.31, "optB88-vdW": -0.85, "RPBE": -0.75}, {"member": "IrSi(011)", "note": "SiH3CH2CHCH2* is taken as it lands from the gas, with no full bond from its Si to the slab. A form with one may be much lower, and may be the one in which it lands on another face. SiH3CH2CHCH2* has a pose 0.16 eV lower in rev-vdW-DF2 that counts as broken, though its Si–H distance is only 1.95 Å, so its energy depends on where a bond is taken to end.", "rev-vdW-DF2": -1.59, "r²SCAN+rVV10": -1.97, "optB88-vdW": -1.27, "RPBE": -1.2}, {"member": "MnP-type RhSi(011)", "note": "SiH3CH2CHCH2* is taken as it lands from the gas, with no full bond from its Si to the slab. A form with one may be much lower, and may be the one in which it lands on another face.", "rev-vdW-DF2": -1.17, "r²SCAN+rVV10": -1.34, "optB88-vdW": -0.96, "RPBE": -0.76}, {"member": "NiSi(010)", "rev-vdW-DF2": -0.35, "r²SCAN+rVV10": -0.43, "optB88-vdW": -0.37, "RPBE": -0.3}, {"member": "NiSi(111)", "note": "SiH3CH2CHCH2* is taken as it lands from the gas, with no full bond from its Si to the slab. A form with one may be much lower, and may be the one in which it lands on another face.", "rev-vdW-DF2": -0.97, "r²SCAN+rVV10": -1.14, "optB88-vdW": -0.87, "RPBE": -0.8}, {"member": "NiSi₂(111)", "note": "SiH3CH2CHCH2* is taken as it lands from the gas, with no full bond from its Si to the slab. A form with one may be much lower, and may be the one in which it lands on another face.", "rev-vdW-DF2": -0.65, "r²SCAN+rVV10": -0.85, "optB88-vdW": -0.64, "RPBE": -0.43}, {"member": "PtSi(011)", "note": "SiH3CH2CHCH2* is taken as it lands from the gas, with no full bond from its Si to the slab. A form with one may be much lower, and may be the one in which it lands on another face.", "rev-vdW-DF2": -0.97, "r²SCAN+rVV10": -1.13, "optB88-vdW": -0.87, "RPBE": -0.78}, {"member": "δ-Ni₂Si(100)", "rev-vdW-DF2": -0.26, "r²SCAN+rVV10": -0.28, "optB88-vdW": -0.13, "RPBE": -0.19}], "agreement": {"margin": 0.05, "all methods but RPBE": {"on_each_member's_sign": {"agree": 10, "disagree": 0}, "on_each_pair's_order": {"agree": 38, "disagree": 2, "too_close_to_tell": 5}}, "all methods": {"on_each_member's_sign": {"agree": 10, "disagree": 0}, "on_each_pair's_order": {"agree": 35, "disagree": 2, "too_close_to_tell": 8}}, "r²SCAN+rVV10 against rev-vdW-DF2": {"on_each_member's_sign": {"agree": 10, "disagree": 0}, "on_each_pair's_order": {"agree": 39, "disagree": 0, "too_close_to_tell": 6}, "mean_difference": -0.186, "mean_absolute_difference_as_percent_of_the_mean_size": 22.1, "mean_absolute_difference_in_changes_between_members_as_percent_of_their_mean_size": 27.1}, "optB88-vdW against rev-vdW-DF2": {"on_each_member's_sign": {"agree": 10, "disagree": 0}, "on_each_pair's_order": {"agree": 39, "disagree": 0, "too_close_to_tell": 6}, "mean_difference": 0.134, "mean_absolute_difference_as_percent_of_the_mean_size": 16.4, "mean_absolute_difference_in_changes_between_members_as_percent_of_their_mean_size": 23.8}, "RPBE against rev-vdW-DF2": {"on_each_member's_sign": {"agree": 10, "disagree": 0}, "on_each_pair's_order": {"agree": 36, "disagree": 0, "too_close_to_tell": 9}, "mean_difference": 0.236, "mean_absolute_difference_as_percent_of_the_mean_size": 28.1, "mean_absolute_difference_in_changes_between_members_as_percent_of_their_mean_size": 36.0}}}, {"quantity": "the barrier, as the rise from the reactants to the highest of them, the top and the products, in eV", "methods_and_checks": ["Plane-wave PAW DFT. rev-vdW-DF2 made the structures and vibrations, from starts that learned potentials proposed, and r²SCAN+rVV10, optB88-vdW and RPBE are single points on those structures. optB88-vdW is close kin to rev-vdW-DF2, so their agreement shows little, and RPBE has no dispersion, so it binds large fragments too weakly. A star marks what is adsorbed. Each fragment is alone in its cell on a clean face, where a film that grows is crowded and rough. Energies are electronic, with no zero-point energy unless they say so. Against 15 barriers of small molecules on Ru, Rh, Ir and NiAl, derived from measurements (three are those of functionals that match molecular beams, one of them RPBE), the mean absolute error was 0.41 eV (46% of the mean size) in rev-vdW-DF2, 0.50 (55%) in r²SCAN+rVV10, 0.35 (39%) in optB88-vdW and 0.16 (18%) in RPBE. On average rev-vdW-DF2 put the 7 from the gas 0.56 eV (77%) too low, the 5 splittings on the surface 0.29 eV (31%) too low and the 3 recombinations 0.28 eV (22%) too high. In rev-vdW-DF2, 29 differences between them of over 0.2 eV (0.87 on average) were 58% off, and 86% had the right sign. So rev-vdW-DF2 missed our pass mark (0.2 eV and 25%, with differences under 50% off and 85% right in sign). RPBE met it. Trends between faces are barely tested. No measured case had a halogen, a precursor or a large ligand, or was on Mo or a silicide."], "members": [{"member": "CoSi(100)", "note": "On PET-MAD the molecule broke as it landed in 34 of 112 tries, so it probably also has a faster way to split than this one.", "rev-vdW-DF2": 0.24, "r²SCAN+rVV10": 0.21, "optB88-vdW": 0.31, "RPBE": 0.31}, {"member": "CoSi₂(110)", "note": "The saddle's mode hardly changes the reacting Si–H distance, so it's mainly another motion, such as a turn, a slide or an approach to the slab. SiH3CH2CHCH2* is taken as it lands from the gas, with no full bond from its Si to the slab. A form with one may be much lower, and may be the one in which it lands on another face. On PET-MAD the molecule broke as it landed in 51 of 112 tries, so it probably also has a faster way to split than this one.", "rev-vdW-DF2": 0.51, "r²SCAN+rVV10": 0.55, "optB88-vdW": 0.61, "RPBE": 0.71}, {"member": "CoSi₂(111)", "note": "SiH3CH2CHCH2* is taken as it lands from the gas, with no full bond from its Si to the slab. A form with one may be much lower, and may be the one in which it lands on another face.", "r²SCAN+rVV10": 0.47, "optB88-vdW": 0.56, "RPBE": 0.77}, {"member": "IrSi(011)", "note": "SiH3CH2CHCH2* is taken as it lands from the gas, with no full bond from its Si to the slab. A form with one may be much lower, and may be the one in which it lands on another face. SiH3CH2CHCH2* has a pose 0.16 eV lower in rev-vdW-DF2 that counts as broken, though its Si–H distance is only 1.95 Å, so its energy depends on where a bond is taken to end. On PET-MAD the molecule broke as it landed in 24 of 112 tries, so it probably also has a faster way to split than this one.", "rev-vdW-DF2": 0.26, "r²SCAN+rVV10": 0.21, "optB88-vdW": 0.38, "RPBE": 0.47}, {"member": "MnP-type RhSi(011)", "note": "The saddle's mode hardly changes the reacting Si–H distance, so it's mainly another motion, such as a turn, a slide or an approach to the slab. SiH3CH2CHCH2* is taken as it lands from the gas, with no full bond from its Si to the slab. A form with one may be much lower, and may be the one in which it lands on another face. On PET-MAD the molecule broke as it landed in 7 of 56 tries, so it probably also has a faster way to split than this one.", "r²SCAN+rVV10": 0.12, "optB88-vdW": 0.22, "RPBE": 0.35}, {"member": "NiSi(010)", "rev-vdW-DF2": 0.13, "r²SCAN+rVV10": 0.17, "optB88-vdW": 0.13, "RPBE": 0.14}, {"member": "NiSi(111)", "note": "SiH3CH2CHCH2* is taken as it lands from the gas, with no full bond from its Si to the slab. A form with one may be much lower, and may be the one in which it lands on another face.", "rev-vdW-DF2": 0.19, "r²SCAN+rVV10": 0.11, "optB88-vdW": 0.32, "RPBE": 0.4}, {"member": "NiSi₂(111)", "note": "SiH3CH2CHCH2* is taken as it lands from the gas, with no full bond from its Si to the slab. A form with one may be much lower, and may be the one in which it lands on another face.", "rev-vdW-DF2": 0.73, "r²SCAN+rVV10": 0.68, "optB88-vdW": 0.81, "RPBE": 1.0}, {"member": "PtSi(011)", "note": "SiH3CH2CHCH2* is taken as it lands from the gas, with no full bond from its Si to the slab. A form with one may be much lower, and may be the one in which it lands on another face. On a rigid slab the saddle has no imaginary mode, so its lowest one is left out of the rates. ", "rev-vdW-DF2": 0.34, "r²SCAN+rVV10": 0.35, "optB88-vdW": 0.46, "RPBE": 0.63}, {"member": "δ-Ni₂Si(100)", "note": "On PET-MAD the molecule broke as it landed in 20 of 112 tries, so it probably also has a faster way to split than this one.", "rev-vdW-DF2": 0.02, "r²SCAN+rVV10": 0.02, "optB88-vdW": 0.03, "RPBE": 0.03}]}]}